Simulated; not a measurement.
{"formula": "ZrAg3In", "space_group": "Cmcm", "property": "electric field gradients and quadrupole couplings", "method": {"name": "r²SCAN", "program": "dft", "known_error": "In our tests on 74 crystals, 83 quadrupole couplings of various elements lay typically 10% from the measured ones, and within 25% four times in five, though small ones can be far off."}, "notes": ["The gradients are for atoms at rest. Vzz is the tensor's principal value of largest size. A coupling is the size of eQVzz/h, for the isotope's tabulated quadrupole moment Q (Stone, IAEA, INDC(NDS)-0833, 2021). A site's number counts its element's sites in the structure's order.", "Spin–orbit coupling is left out, which can move the gradients at and beside In. In our tests it moved some heavy elements' by next to nothing, and Bi's in Bi₂Se₃ by over half."], "caution": "Some of these results are doubtful; see the notes after them.", "structure": {"cell": {"a": 4.529, "b": 18.336, "c": 4.573}, "sites": [["Zr", "4c", 0, 0.1492, 0.25], ["Ag", "4c", 0, 0.5467, 0.25], ["Ag", "4c", 0, 0.7505, 0.25], ["Ag", "4c", 0, 0.9541, 0.25], ["In", "4c", 0, 0.3531, 0.25]], "relaxed_in": "r²SCAN", "starting_structure": "a calculated one from the Alexandria database"}, "values": {"sites": {"Zr": {"Vzz_1e21_V_per_m2": 3.0, "asymmetry": 0.11, "isotope": "91Zr", "quadrupole_coupling_size_MHz": 12.7, "highest_NQR_line_MHz": 3.82}, "Ag1": {"Vzz_1e21_V_per_m2": 1.95, "asymmetry": 0.34}, "Ag2": {"Vzz_1e21_V_per_m2": 1.33, "asymmetry": 0.3}, "Ag3": {"Vzz_1e21_V_per_m2": -2.54, "asymmetry": 0.43}, "In": {"Vzz_1e21_V_per_m2": 11.6, "asymmetry": 0.14, "Vzz_axis": "along b", "isotope": "115In", "quadrupole_coupling_size_MHz": 217, "highest_NQR_line_MHz": 36.1}}}, "ground_state": {"method": "r²SCAN", "program": "dft", "energy_above_hull_meV_per_atom": 70, "magnetic_order": "none"}, "notes_on_the_results": {"notes": ["By Löwdin's projections, In's p orbital along the axis of Vzz holds 0.87 electrons, and the two across it 0.99 each on average. These counts move charge from anions to cations, so they compare only between sites with like neighbours, and to about 0.03 electron. In our tests an imbalance of under 0.2 electron followed the gradient poorly.", "At Zr, Ag1, Ag2 and Ag3, a coarser mesh of k-points may change the gradient by up to a quarter, or by 0.04 × 10²¹ V/m² where it is small."]}, "run_times": {"this_property": ["r²SCAN single point with electric field gradients, 2 runs (10 atoms): 16 s (1,050 k-points) and 33 s (2,160 k-points) on 16 vCPUs (AMD EPYC).", "r²SCAN single point (10 atoms, 540 k-points): 47 s on 4 vCPUs (AMD EPYC).", "Together these used 16 vCPU-minutes."]}}